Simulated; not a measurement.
{"formula": "TaNb5Sb2", "space_group": "P-4m2", "property": "surface energy and work function", "of": {"face": "(0 0 1)", "terminations": ["Nb, with Nb2Sb at 1.33 Å beneath it as cut", "Nb2Sb, with Ta at 1.32 Å beneath it as cut"]}, "method": {"name": "r²SCAN on a slab", "program": "dft", "known_error": "In our r²SCAN tests, work functions were 0.2 eV too low on average and up to 0.7 (37 faces of 16 crystals), and five elements' mean surface energies within 21% of measurement; compounds' are untested."}, "notes": ["The surface stress is rough: in our test on one face of a metal, it went from 0.8 to 1.9 N/m with the mesh and the thickness.", "The cut breaks 28.8 Nb–Nb (3.23 to 3.25 Å), 21.6 Nb–Sb (2.95 to 2.96 Å) and 3.6 Ta–Nb (2.64 Å) bonds per nm², for the two new faces together.", "The slab's two sides differ, so its energy and stress are their means, and any pair of numbers is in the order of the terminations.", "The slab is bare and stoichiometric. A learned potential (PET-OMat) chose its cut and starting positions, from which r²SCAN relaxed it, with its middle held. A reconstruction may have been missed, and no other thickness was tried.", "The values leave out spin–orbit coupling."], "structure": {"cell": {"a": 5.274, "c": 5.288}, "sites": [["Ta", "1a", 0, 0, 0], ["Nb", "1d", 0, 0, 0.5], ["Nb", "4k", 0.2496, 0.5, 0.2487], ["Sb", "2g", 0, 0.5, 0.7493]], "relaxed_in": "r²SCAN", "starting_structure": "a calculated one from the Open Quantum Materials Database", "slab": {"atoms": 24, "thickness_A": 15.9, "surface_cell": {"a": 5.27, "b": 5.27, "gamma": 90.0}}}, "values": {"mean_surface_energy_J_per_m2": 2.2, "work_function_eV": [3.53, 3.94], "mean_tensile_surface_stress_averaged_over_directions_N_per_m": 2.5, "outer_atoms_move_out_from_slab_middle_A": [{"Nb": -0.12}, {"Nb": -0.2, "Sb": 0.1}]}, "ground_state": {"method": "r²SCAN", "program": "dft", "energy_above_hull_meV_per_atom": 1, "magnetic_order": "none"}, "notes_on_the_results": {"notes": ["Another cut of this face gives 2.16 J/m²."]}, "run_times": {"this_property": ["The learned potential PET-OMat, first guess at the structure, which DFT may not use (8 atoms): 11 s on 4 vCPUs (AMD EPYC).", "The learned potential PET-OMat, screening and relaxations of candidate slabs, 4 runs (at most 112 atoms): from 41 s (1 face) to 3.3 min (12 faces) on 16 vCPUs (AMD EPYC), summing to 5.7 min.", "r²SCAN relaxation in a fixed cell, 6 runs (cell with vacuum): from 35 s (24 atoms, 35 k-points, 6 steps) to 2.7 min (48 atoms, 25 k-points, 7 steps) on 16 vCPUs (Intel Xeon), summing to 7.8 min.", "r²SCAN single point, 8 runs: from 47 s (16 atoms, 832 k-points) to 3.0 min (48 atoms, 64 k-points, cell with vacuum) on 16 vCPUs (Intel Xeon), summing to 10 min.", "r²SCAN single point, 3 runs (8 atoms): from 57 s (1,573 k-points) to 2.6 min (1,584 k-points) on 4 vCPUs (Intel Xeon), summing to 5.1 min.", "Together these used 6.7 vCPU-hours.", "These runs were for 6 cuts of its faces together."]}}